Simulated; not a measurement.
{"formula": "RbBeGaBr4", "space_group": "P2_1/m", "property": "orbital make-up of the electronic states", "method": {"name": "r²SCAN+rVV10, with Löwdin's projections of the states", "program": "our DFT code", "known_error": "In our tests on 61 crystals, our DFT code and VASP agreed within 0.05 eV on a centre and 1 point on a share nine times in ten, but another choice of orbitals often changes a share by 10 to 60% of itself, and typically moves a centre by 0.1 eV, or by 0.3 for an early metal's d and 0.7 for a metal's p."}, "notes": ["Our DFT code projects the states on free atoms' orbitals, made orthogonal by Löwdin's method, and our own script averages over energy, so counts and shares are approximate.", "A shell's centre is the mean energy of the middle 80% of its filled states, over all its element's atoms, and its marks are the means around their 10% and 90% points. Its count includes its share of the bonds, so a formally empty shell has one too.", "Energies are from the valence-band top, and states are counted down to −17 eV. A shell may have gaps between its marks, so its centre is a mean and needn't be a level. Weight in a distant band can pull a mark far out, and the centre too.", "The shares of the highest filled and the lowest empty state are means over any states that are degenerate with them. Those within 0.3 eV can differ, since a flatter band nearby can outweigh that state.", "The rest of the states lies in shells that aren't named, such as most elements' outer s, or in no orbital, as between the atoms. Most metals' empty p shells aren't projected on, so their neighbours' counts and shares take in part of that weight.", "These states are calculated without spin–orbit coupling, which would split Br 4p and Rb 4p.", "The remaining notes are on the crystal's structure and ground state.", "The gap of a halide in r²SCAN+rVV10 is typically 25 to 35% too narrow, by our tests."], "values": {"filled_shells": {"Rb 4p": {"electrons_per_atom": 6.0, "centre_eV": -10.01, "lower_mark_eV": -10.0, "upper_mark_eV": -10.0}, "Ga 4s": {"electrons_per_atom": 1.9, "centre_eV": -2.84, "lower_mark_eV": -4.8, "upper_mark_eV": -0.3}, "Ga 4p": {"electrons_per_atom": 0.8, "centre_eV": null, "lower_mark_eV": null, "upper_mark_eV": -1.4}, "Br 4p": {"electrons_per_atom": 5.4, "centre_eV": -2.13, "lower_mark_eV": -4.1, "upper_mark_eV": -1.0}}, "shares_within_0.3_eV_of_the_valence_band_top_percent": {"Br 4p": 59, "Ga 4s": 38, "Ga 4p": 1, "the rest": 1}, "shares_within_0.3_eV_of_the_conduction_band_bottom_percent": {"Ga 4p": 82, "Br 4p": 9, "the rest": 9}, "shares_of_the_highest_filled_state_percent": {"Br 4p": 59, "Ga 4s": 38, "Ga 4p": 1, "the rest": 2}, "shares_of_the_lowest_empty_state_percent": {"Ga 4p": 83, "Br 4p": 7, "the rest": 9}}, "structure": {"cell": {"a": 6.441, "b": 7.117, "c": 9.618, "beta": 111.95}, "sites": [["Rb", "2e", 0.1661, 0.25, 0.4052], ["Be", "2e", 0.6798, 0.25, 0.7891], ["Ga", "2e", 0.2964, 0.25, 0.9749], ["Br", "2e", 0.8739, 0.25, 0.0332], ["Br", "2e", 0.9076, 0.25, 0.668], ["Br", "4f", 0.5283, 0.4997, 0.2689]], "relaxed_in": "r²SCAN+rVV10", "starting_structure": "a calculated one from the Alexandria database"}, "ground_state": {"method": "r²SCAN+rVV10", "program": "our DFT code", "energy_above_hull_meV_per_atom": 47, "magnetic_order": "none"}, "notes_on_the_results": {"notes": ["Part of Ga 4p lies far down, among the s bands, which pull its lower mark down to −14.5 eV, and can pull its centre too, which comes out at −3.84 eV, so neither is given as a value.", "The highest energy at which Rb 4p holds most of the states is −9.95 eV, and the next band begins 4.95 eV above that."]}, "run_times": {"this_property": ["Our DFT code, r²SCAN+rVV10 single point with density of states (14 atoms, 48 k-points, 504-point k-mesh for the density of states): 37 s on 16 vCPUs (Intel Xeon)."]}}